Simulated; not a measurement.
{"formula": "ZrTiN2", "space_group": "P4/mmm", "property": "core-level shift in X-ray photoemission", "of": {"line": "Zr 3d", "reference": "zirconium, in space group 194"}, "method": {"name": "r²SCAN without spin–orbit coupling, with a core electron lifted to the Fermi level on one atom in a supercell of 32 atoms, and the valence electrons relaxed (ΔSCF). Our own script subtracts the reference crystal's result", "program": "VASP 6.6.1", "known_error": "In our tests on 43 lines of metals it missed the measured shifts by 0.3 eV on average, and Pd's and Pt's in intermetallics were about 0.6 too high."}, "notes": ["A positive shift is a higher binding energy than the reference's. The initial-state part is from the level's depth in the ground state, and the screening part is positive where the hole is screened less well than in the reference. Satellites, vibrations and surfaces are left out.", "The level's depth is from the crystal's own cell, and the screening part from two runs of the supercell with the same settings, with the hole and without. There the hole's atom is a species of its own, and the others may have softer PAW files.", "The reference was calculated at its measured structure."], "caution": "The crystal's structure or ground state is in some doubt; see the notes after the results.", "values": {"binding_energy_from_the_fermi_level_eV": 179.49, "binding_energy_shift_eV": 0.69, "initial_state_part_eV": 0.34, "screening_part_eV": 0.35, "counted_from": "the Fermi level", "reference_counted_from": "the Fermi level"}, "structure": {"cell": {"a": 3.141, "c": 4.427}, "sites": [["Zr", "1a", 0, 0, 0], ["Ti", "1d", 0.5, 0.5, 0.5], ["N", "1b", 0, 0, 0.5], ["N", "1c", 0.5, 0.5, 0]], "relaxed_in": "r²SCAN", "starting_structure": "an ordered model of a disordered alloy, made by putting other elements into a structure from the Materials Project or the Crystallography Open Database and relaxing it with the learned potential PET-OMat"}, "ground_state": {"method": "r²SCAN", "program": "our DFT code", "energy_above_hull_meV_per_atom": 87, "magnetic_order": "none"}, "notes_on_the_results": {"notes": ["The remaining notes are on the crystal's structure and ground state.", "Another structure of this formula, one from the Materials Project in space group R-3m, lies 27 meV per atom below the crystal."]}, "run_times": {"this_property": ["VASP, r²SCAN ground state with its core levels, 2 runs: 43 s (4 atoms, 4,840 k-points) and 45 s (2 atoms, 5,733 k-points) on 16 vCPUs.", "VASP, r²SCAN ΔSCF core-level binding energy from a ground state and a core-hole run, 2 runs: 3.3 min (32 atoms, 4×4×4 k-mesh) and 9.2 min (36 atoms, 48 k-points) on 16 vCPUs (AMD EPYC).", "Together these used 3.7 vCPU-hours.", "Its runs, timed or not, include those on its reference."]}}